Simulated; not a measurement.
{"step": "Ti(CH3)Cl3* → TiCl3* + CH3*", "covered_by": "Al*, 24 in the cell, or 17.5 a nm²", "face": "γ-TiAl(110)", "about": "Part of a network of reactions for the thermal atomic layer deposition of TiAl on itself. The slab was cut from the crystal at rev-vdW-DF2's lattice (a = 2.808, c = 4.064 Å), and is 8.4 Å thick, with its lowest 57% of atoms held and Al outermost. Its indices are those of the usual four-atom cell, whose a is √2 times that one. In rev-vdW-DF2 it had the lowest surface energy, by only 1 to 3%, of 8 endings of 5 low-index faces that aren't polar, each in its smallest cell, at chemical potentials midway between those of the film's equilibria with its two neighbouring solids. In rev-vdW-DF2's tests of this slab with Cl, CO and an adatom, a finer k-mesh than the energies' moved an energy of adsorption by up to 0.02 eV (1.3%), a wider cell (where the site was the same) by 0.02 eV (1.4%), and more held layers by 0.09 eV (6.0%), where the percentages are of those energies' mean size. The film is taken to be this form of the crystal, though it may grow in another, or be amorphous. The clean slab has no moment in rev-vdW-DF2, but r²SCAN+rVV10 has a magnetic state that is 5 meV an atom lower, which isn't used.", "method": "Plane-wave PAW DFT in our DFT code. rev-vdW-DF2 made the structures and vibrations, from starts that learned potentials proposed, and r²SCAN+rVV10, optB88-vdW and RPBE are single points on those structures. optB88-vdW is close kin to rev-vdW-DF2, so their agreement shows little. RPBE has no dispersion, so it binds large fragments too weakly, to the slab and to each other. A star marks what is adsorbed. Energies are electronic, with no zero-point energy unless they say so. PET-MAD ran with D3 dispersion. The slab is Al48Ti36, with its lowest 48 atoms held, in a cell of 1.37 nm² by 30 Å, with a dipole correction. Its k-mesh is 2×2 shifted for structures and 3×3 for energies, which are extrapolated from a Gaussian smearing of 0.2 eV. Each energy had a search for lower electronic states. rev-vdW-DF2's also tested for a magnet, and the other methods have spin only where it found one. In a bond or a structure the slab's atoms are marked (s) and the layer's (l), and z is from the slab's highest atom under the layer alone. Atoms count as bonded within 1.22 times the sum of their covalent radii plus 0.1 Å, and hollows of different stacking aren't told apart. Wavenumbers are with the slab held still, so by the reduced mass the stretch of a bond to one of its atoms is too low, by up to about half where that atom is much the lighter. The layer is held still too, so the stretch of a heavy atom's bond to one of its light atoms can be several times too low. The layer serves as the surface. Its atoms stay near their places in the lowest arrangement found in which all touch the slab, and none of the slab's moves by over about 1.8 Å. Each energy is taken against that layer alone. Whatever the equation names is added to the whole layer. Whether such a layer would form, or last at a process's temperature, isn't tested here. Each reactant and product is at its lowest found, in a cell of its own with the whole layer. But Ti(CH3)Cl3* was sought by landing the free molecule, so a lower form may lie behind a barrier. A path may pass through such a form, and the values still count from the given one.", "the_layer_alone_in_rev-vdW-DF2": {"copies_by_their_bonds": {"Al to 4 Al and 1 Ti": 12, "Al to 1 Al": 12}, "contacts_of_bonding_length_between_copies": {"Al–Al": 72}}, "search": "The learned potential PET-MAD began 36 scans and 80 guesses with the bonds half made, and refined the lowest. DFT tried 1 of its lowest paths, and a lower one may exist. Moves between sites are taken to be faster than the step.", "known_errors": ["Against 15 barriers of small molecules on Ru, Rh, Ir and NiAl, derived from measurements (three are those of functionals that match molecular beams, one of them RPBE), the mean absolute error was 0.41 eV (46% of the mean size) in rev-vdW-DF2, 0.50 (55%) in r²SCAN+rVV10, 0.35 (39%) in optB88-vdW and 0.16 (18%) in RPBE. On average rev-vdW-DF2 put the 7 from the gas 0.56 eV (77%) too low, the 5 splittings on the surface 0.29 eV (31%) too low and the 3 recombinations 0.28 eV (22%) too high. In rev-vdW-DF2, 29 differences between them of over 0.2 eV (0.87 on average) were 58% off, and 86% had the right sign. So rev-vdW-DF2 missed our pass mark (0.2 eV and 25%, with differences under 50% off and 85% right in sign). RPBE met it. Trends between faces are barely tested. No measured case had a halogen, a precursor or a large ligand, or was on Mo or a silicide.", "In all 26 whole reactions that were checked against tabulated enthalpies (of metal halides, carbonyls and RuO₄), all four methods put the way from the gaseous precursor to the film too far uphill, by a mean 1.6 to 1.9 eV a molecule (47% to 57% of the mean size). Their spread doesn't show this error, and how it's shared among the steps is unknown.", "That check is of clean faces. Among spectators only two values were checked, water's binding among O on Ru and CO's barrier to burning among O on Rh (with 0.44 of a layer, against the measured 0.5), and the mean absolute error was 0.18 eV (20% of the mean size) in rev-vdW-DF2, 0.33 (37%) in r²SCAN+rVV10, 0.18 (21%) in optB88-vdW and 0.27 (30%) in RPBE. These are too few for a pass.", "A lower arrangement may exist. A fragment that is no step's reactant has seldom had such a start.", "Of 161 random states and tops on covered faces, a search twice as long from another seed found one lower by over 0.1 eV for 29 (18%), by 1.12 eV at most, and only a higher one for 25. It found one for 1 of the 2 that had none.", "In 14 random cases with no spin in the narrower cells, VASP's r²SCAN+rVV10 gave the saddles' heights over their two ends within 0.008 eV of this program's on average (1.0% of their mean size), and 0.04 eV at worst."], "outcome": "On the lowest proposed path DFT couldn't converge this step's saddle, so the barrier is only an estimate, which may be too high or too low. The top is no stationary point: DFT relaxed it with its reacting coordinates held where PET-MAD's path was highest, and with springs on any other bond within the adsorbate that was about to part. ", "top_above_the_reactants_eV": {"clean": {"rev-vdW-DF2": 0.7, "r²SCAN+rVV10": 0.76, "optB88-vdW": 0.71, "RPBE": 0.66}}, "top_above_the_free_molecule_eV": {"clean": {"rev-vdW-DF2": -1.66, "r²SCAN+rVV10": -1.74, "optB88-vdW": -1.67, "RPBE": -0.48}}, "in_rev-vdW-DF2": {"apart": {"Ti(CH3)Cl3*": "no bond to the slab", "CH3*": "C to 1 Al"}, "at_the_top": {"bonds_to_the_slab_Å": {"Cl8–Al(l)": [2.47]}, "own_bonds_Å": {"Ti1–C2": 2.04, "C2–H3": 1.1, "C2–H4": 1.11, "C2–H5": 1.1, "Ti1–Cl6": 2.22, "Ti1–Cl7": 2.21, "Ti1–Cl8": 2.33}, "bader_charge_e": -0.46, "bader_charges_e": {"Ti1": 1.8, "C2": -0.46, "H3": 0.04, "H4": 0.01, "H5": 0.01, "Cl6": -0.6, "Cl7": -0.52, "Cl8": -0.74}, "work_function_eV": {"the_layer_alone": 4.44, "with_it": 4.68}, "wavenumbers_cm-1": "40i 9i 19 26 35 46 75 97 112 127 152 163 296 376 406 473 504 543 1087 1335 1350 2880 2972 3016", "structure_Å": "Ti1 0.00 0.00 6.23; C2 1.68 -1.15 6.08; H3 2.03 -1.47 7.07; H4 2.44 -0.51 5.60; H5 1.50 -2.03 5.44; Cl6 -1.88 -1.09 5.77; Cl7 0.00 0.45 8.39; Cl8 0.28 2.15 5.37; Al(l) 0.11 1.86 2.92"}}, "notes": ["Ti(CH3)Cl3* is bound differently on the clean face (Ti to 4 Al and 1 Ti; C to 1 Al; Cl to 1 Al (×3)), so the two faces' values are of unlike states.", "Ti(CH3)Cl3* is taken as it lands from the gas, with no full bond from its Ti to the slab. A form with one may be much lower, and may be the one in which it lands on another face.", "The two faces' tops are bound in unlike ways, so their difference includes a change of path.", "In RPBE the reactant lies above the free molecule at this structure, so barriers and rates from that state mean little there."], "run_times": ["a search for a fragment's layers with the learned potential PET-MAD (114 atoms): 3,559 s on 16 vCPUs (AMD EPYC).", "anneals by molecular dynamics, and relaxations with a learned potential, and not DFT (108 atoms): 106 s on one shared H100.", "relaxations with a learned potential, and not DFT (108 atoms): 1 s on one shared H100.", "rev-vdW-DF2 relaxation of a slab in our DFT code (108 atoms): 40 s on 16 vCPUs (AMD EPYC).", "rev-vdW-DF2 single point on a slab in our DFT code, with a search for lower electronic states, 4 runs (108 to 116 atoms): 25 to 533 s each on 16 vCPUs (AMD EPYC, Intel Xeon).", "a search for a fragment's poses with the learned potential PET-MAD (116 atoms): 544 s on 16 vCPUs (AMD EPYC).", "a search for a step's saddles with the learned potential PET-MAD (116 atoms): 6,386 s on 16 vCPUs (Intel Xeon).", "rev-vdW-DF2 search for a saddle and its ends in our DFT code, with the learned potential PET-MAD choosing the steps (116 atoms): 7,523 s on 16 vCPUs (Intel Xeon).", "r²SCAN+rVV10 single point on a slab in our DFT code, with a search for lower electronic states, 2 runs (108 to 116 atoms): 458 to 521 s each on 16 vCPUs (Intel Xeon).", "optB88-vdW single point on a slab in our DFT code, with a search for lower electronic states, 2 runs (108 to 116 atoms): 95 to 108 s each on 16 vCPUs (Intel Xeon).", "RPBE single point on a slab in our DFT code, with a search for lower electronic states, 2 runs (108 to 116 atoms): 35 to 70 s each on 16 vCPUs (AMD EPYC, Intel Xeon).", "rev-vdW-DF2 force constants of an adsorbate by finite differences in our DFT code, 2 runs (116 atoms): 708 to 1,054 s each on 16 vCPUs (Intel Xeon)."]}